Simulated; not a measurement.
{"formula": "BiMnVO5", "space_group": "P-1", "property": "core-level binding energy in X-ray photoemission", "of": {"line": "Bi 4f7/2"}, "method": {"name": "r²SCAN+U (U = 1.7 eV on Mn and 1 eV on V) without the valence electrons' spin–orbit coupling, with a core electron taken out of one atom in a supercell of 64 atoms, and the valence electrons relaxed (ΔSCF)", "program": "dft", "known_error": "We have set no line with a U against a measurement. Without one, r²SCAN's own energies in crystals with a gap were usually too high, by up to 1.3 eV for a 1s line and 3.8 for others."}, "notes": ["The spins were started in the crystal's antiferromagnetic order.", "Counted from the valence band's top, an energy tells as much of that top as of the atom's charge, and a spectrum that is counted from the Fermi level would lie higher.", "The energies are the calculation's own, with no measured line to set their scale. In the supercell, the DFT code's search for a lower state of the electrons was off. Satellites, vibrations and surfaces are left out.", "The remaining notes are on the crystal's structure and ground state.", "In our tests on oxides, the gap in r²SCAN with a U missed measured ones by 0.5 eV on average, and was about as often too wide as too narrow.", "r²SCAN+U can choose the wrong magnetic order, or give one to a crystal that really has none."], "values": {"binding_energy_from_the_valence_band_top_eV": 157.98, "counted_from": "the valence band's top"}, "structure": {"cell": {"a": 5.371, "b": 6.926, "c": 7.005, "alpha": 109.93, "beta": 107.81, "gamma": 96.54}, "sites": [["Bi", "2i", 0.0987, 0.2582, 0.0351], ["Mn", "2i", 0.3275, 0.868, 0.7252], ["V", "2i", 0.341, 0.3195, 0.6152], ["O", "2i", 0.0916, 0.2828, 0.3714], ["O", "2i", 0.2229, 0.1602, 0.7293], ["O", "2i", 0.2636, 0.9994, 0.0506], ["O", "2i", 0.3818, 0.7438, 0.4253], ["O", "2i", 0.4311, 0.5851, 0.7892]], "relaxed_in": "r²SCAN+U (U = 1.7 eV on Mn and 1 eV on V)", "starting_structure": "a calculated one from the Materials Project"}, "ground_state": {"method": "r²SCAN+U", "program": "dft", "energy_above_hull_meV_per_atom": 0, "magnetic_order": "antiferromagnetic"}, "notes_on_the_results": {"notes": ["The same calculation in plain r²SCAN gives 158.40 eV.", "The hole leaves the supercell charged. The DFT code adds 0.41 eV for its periodic images, with the electrons' permittivity of 4.6 to 5.5 that it gives in PBEsol+U."]}, "run_times": {"this_property": ["r²SCAN+U single point (32 atoms, 16 k-points, spin-polarised): 10 s on 16 vCPUs (AMD EPYC).", "PBEsol+U DFPT permittivity and Born charges with their ground state (32 atoms, 48 k-points, further k-points of its own for the field's response, spin-polarised): 2.7 min on 16 vCPUs (AMD EPYC).", "pydefect, image-charge correction: 2 s on 4 vCPUs (AMD EPYC).", "r²SCAN+U ΔSCF core-level binding energy from a ground state and a core-hole run (64 atoms, 8 k-points, spin-polarised): 2.9 min on 16 vCPUs (AMD EPYC).", "r²SCAN single point (32 atoms, 16 k-points, spin-polarised): 11 s on 16 vCPUs (Intel Xeon).", "r²SCAN ΔSCF core-level binding energy from a ground state and a core-hole run (64 atoms, 8 k-points, spin-polarised): 2.8 min on 16 vCPUs (AMD EPYC).", "Together these used 2.3 vCPU-hours."]}}